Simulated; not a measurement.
{"guest": "Zn", "face": "Rh(111)", "about": "Zn in place of Rh, from the face inwards. That bears on whether it gathers at the face of a growing film of Rh, or is buried in it. The face was cut from the crystal with a = 3.81 Å. In r²SCAN+rVV10 a thinner clean slab has a lower magnetic state, which isn't used.", "method": "Plane-wave PAW DFT in VASP 6.6.1, with its usual datasets at 450 eV. rev-vdW-DF2 made the structures, from the proposals of the learned potential PET-MAD. RPBE, BEEF-vdW and r²SCAN+rVV10 are single points on those, with all lengths scaled to each one's own lattice. The face is an ideal one, in a small cell with no other defect, and energies are electronic unless they say otherwise. The slab is Rh54, 10.9 Å thick with its lowest 18 atoms held, in a cell of 0.56 nm² by 24.5 Å. Its k-mesh is 3×3 for structures and 4×4 shifted for energies, which are extrapolated from a Gaussian smearing of 0.2 eV, and have a dipole correction. The slab's runs have no spin, and each state was tested for a magnet from one start in rev-vdW-DF2. Against rev-vdW-DF2's, lengths are +1.2% in RPBE, +1.2% in BEEF-vdW, -0.3% in r²SCAN+rVV10. The guest is counted from solid Zn, and the atom that it replaces from solid Rh.", "search": "One Rh atom was replaced in each of 3 of its planes. At each site, PET-MAD relaxed 32 starts up to 1.5 Å off the site, and DFT the lowest one or two that stayed within 2.4 Å of it and left the other atoms on theirs. Any structure in which whole planes of the film had slid was set aside, even if lower, since these values are for the unfaulted film. The guest may be lower between the atoms, on top of the face, or where a neighbour has filled the site, none of which is sought here, and nor is any barrier.", "known_errors": ["Our check against measurements, mostly quoted ones, had only lone atoms in pure metals, with no halogen and only two on a lattice site. It added the interstitials' zero-point energies. For the deepest H's energy against the enthalpy of solution in the bulk, in 14 cases (H), rev-vdW-DF2 was off by a mean 0.11 eV (24% of their mean size), and by 21% in the changes between them, which met our mark. The first figure is 42% in RPBE, 52% in BEEF-vdW and 23% in r²SCAN+rVV10. For the face's state against the deepest, beside the enthalpy of segregation, in 15 cases (C, S, Si and H), rev-vdW-DF2 was off by a mean 0.29 eV (23% of their mean size), and by 56% in the changes between them, which missed our mark. The first figure is 25% in RPBE, 25% in BEEF-vdW and 30% in r²SCAN+rVV10. Those on a lattice site were off by 0.70 eV (50%) and 0.75 eV (79%), against measurements that we had marked beforehand as weak.", "In random samples, the differences between a case's states and tops moved by a mean 0.01 eV (1% of their mean size) and at most 0.10 eV, in 174 cases, with two more k-points each way in rev-vdW-DF2. Lone atoms' formation energies then moved by a mean 0.01 eV (1% of their mean size) and at most 0.14 eV, in 171 cases. The Bader charges' grid wasn't tested.", "Our DFT code, a second code with its own datasets, differed on the energies between states and tops by a mean 0.02 eV (1% of their mean size) and at most 0.14 eV, in 122 cases, and in r²SCAN+rVV10 by a mean 0.02 eV (1% of their mean size) and at most 0.15 eV, in 122 cases. It didn't repeat the formation energies.", "On lattice sites, a larger slab moved those differences in rev-vdW-DF2 by a mean 0.11 eV (13% of their mean size) and at most 0.53 eV, in 18 cases, and the formation energies by a mean 0.09 eV (5% of their mean size) and at most 0.59 eV, in 20 cases.", "Between the atoms, a larger slab moved those differences in rev-vdW-DF2 by a mean 0.08 eV (4% of their mean size) and at most 0.37 eV, in 9 cases, and the formation energies by a mean 0.05 eV (4% of their mean size) and at most 0.20 eV, in 9 cases.", "With three times the starts, on the same potential, 1 of 119 states and 1 of 15 tops were new or over 0.05 eV lower."], "sites": [{"site_under_the_outermost_atoms_Å": 0.0, "the_guest_lies": "in the site", "formation_energy_eV": {"rev-vdW-DF2": -1.01, "RPBE": -0.95, "BEEF-vdW": -1.01, "r²SCAN+rVV10": -1.06, "range": "0.11 eV, 11% of their mean size", "signs": "agree"}, "energy_over_that_at_4.3_Å_eV": {"rev-vdW-DF2": -0.77, "RPBE": -0.66, "BEEF-vdW": -0.68, "r²SCAN+rVV10": -0.72, "range": "0.11 eV, 16% of their mean size", "signs": "agree"}, "in_rev-vdW-DF2": {"move_off_the_site_Å": 0.17, "height_over_the_clean_face's_outermost_atoms_Å": 0.17, "nearest_neighbours_Å": {"Rh": [2.71, 2.71, 2.71, 2.71, 2.71, 2.71, 2.78, 2.78, 2.78]}, "bader_charge_e": 0.36, "largest_move_of_a_film_atom_Å": 0.02, "it_and_its_neighbours_Å": "Zn 0.00 0.00 0.17; Rh -2.71 -0.01 0.00; Rh 1.35 2.35 0.00; Rh -1.35 2.35 0.00; Rh 2.71 -0.01 0.00; Rh -1.36 -2.34 0.00; Rh 1.36 -2.34 0.00; Rh -1.33 0.77 -2.15; Rh 1.33 0.77 -2.15; Rh 0.00 -1.54 -2.15"}}, {"site_under_the_outermost_atoms_Å": 2.2, "the_guest_lies": "in the site", "formation_energy_eV": {"rev-vdW-DF2": -0.53, "RPBE": -0.57, "BEEF-vdW": -0.63, "r²SCAN+rVV10": -0.7, "range": "0.17 eV, 28% of their mean size", "signs": "agree"}, "energy_over_that_at_4.3_Å_eV": {"rev-vdW-DF2": -0.3, "RPBE": -0.29, "BEEF-vdW": -0.3, "r²SCAN+rVV10": -0.37, "range": "0.08 eV, 25% of their mean size", "signs": "agree"}, "in_rev-vdW-DF2": {"move_off_the_site_Å": 0.02, "height_over_the_clean_face's_outermost_atoms_Å": -2.18, "nearest_neighbours_Å": {"Rh": [2.65, 2.65, 2.65, 2.67, 2.67, 2.67, 2.69, 2.69, 2.69, 2.69, 2.69, 2.69]}, "bader_charge_e": 0.5, "largest_move_of_a_film_atom_Å": 0.02, "it_and_its_neighbours_Å": "Zn 0.00 0.00 -2.18; Rh 1.33 -0.77 -0.02; Rh -1.33 -0.77 -0.02; Rh 0.00 1.54 -0.02; Rh -1.35 0.78 -4.35; Rh 0.00 -1.56 -4.35; Rh 1.35 0.78 -4.35; Rh -1.34 2.33 -2.15; Rh 2.69 0.00 -2.15; Rh 1.34 2.33 -2.15; Rh -2.69 0.00 -2.15; Rh -1.35 -2.33 -2.15; Rh 1.34 -2.33 -2.15"}}, {"site_under_the_outermost_atoms_Å": 4.3, "the_guest_lies": "in the site", "formation_energy_eV": {"rev-vdW-DF2": -0.23, "RPBE": -0.28, "BEEF-vdW": -0.33, "r²SCAN+rVV10": -0.33, "range": "0.10 eV, 34% of their mean size", "signs": "agree"}, "in_rev-vdW-DF2": {"move_off_the_site_Å": 0.01, "height_over_the_clean_face's_outermost_atoms_Å": -4.35, "nearest_neighbours_Å": {"Rh": [2.69, 2.69, 2.69, 2.69, 2.69, 2.69, 2.7, 2.7, 2.7, 2.7, 2.7, 2.7]}, "bader_charge_e": 0.45, "largest_move_of_a_film_atom_Å": 0.03, "it_and_its_neighbours_Å": "Zn 0.00 0.00 -4.35; Rh 1.35 -2.33 -4.34; Rh -1.35 2.33 -4.34; Rh -2.69 0.00 -4.34; Rh 1.35 2.33 -4.34; Rh 2.69 0.00 -4.34; Rh -1.35 -2.33 -4.34; Rh -1.34 -0.77 -2.13; Rh 0.00 1.54 -2.13; Rh 1.34 -0.77 -2.13; Rh 1.35 0.78 -6.56; Rh -1.35 0.78 -6.56; Rh 0.00 -1.56 -6.56"}}], "run_times": ["rev-vdW-DF2 single points on a crystal at several volumes in VASP, 2 runs (1 to 2 atoms): 361 to 471 s each on 16 vCPUs (AMD EPYC).", "RPBE single points on a crystal at several volumes in VASP, 2 runs (1 to 2 atoms): 28 to 47 s each on 16 vCPUs (AMD EPYC, Intel Xeon).", "BEEF-vdW single points on a crystal at several volumes in VASP, 2 runs (1 to 2 atoms): 242 to 263 s each on 16 vCPUs (Intel Xeon).", "r²SCAN+rVV10 single points on a crystal at several volumes in VASP, 2 runs (1 to 2 atoms): 82 to 166 s each on 16 vCPUs (AMD EPYC).", "a search with the learned potential PET-MAD, 4 runs (54 atoms): 34 to 56 s each on 16 vCPUs (AMD EPYC).", "rev-vdW-DF2 relaxation of a slab in VASP, with the learned potential PET-MAD choosing the steps, 5 runs (54 atoms): 846 to 1,584 s each on 16 vCPUs (AMD EPYC, Intel Xeon).", "rev-vdW-DF2 single point on a slab in VASP, with Bader's charges by critic2, 4 runs (54 atoms): 639 to 1,159 s each on 16 vCPUs (AMD EPYC, Intel Xeon).", "RPBE, BEEF-vdW and r²SCAN+rVV10 single points on a slab in VASP, 4 runs (54 atoms): 2,613 to 4,433 s each on 16 vCPUs (AMD EPYC, Intel Xeon).", "rev-vdW-DF2 test for spin in VASP, 4 runs (54 atoms): 2,639 to 7,492 s each on 16 vCPUs (AMD EPYC)."]}